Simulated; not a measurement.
{"formula": "Ba2LaFeO6", "space_group": "Fm-3m", "property": "phonon spectrum", "method": {"name": "harmonic phonons by finite displacements in r²SCAN+U", "program": "The DFT code for the forces and phonopy 4.13 for the interpolation, with our own scripts for the force constants and sums", "known_error": "In our tests of r²SCAN on magnetic insulators, mostly with a U, the highest optical frequency at Γ, without any longitudinal shift, was typically 1% from the measured one and at worst 35% (17 crystals), and the entropy, which lacks the spins' part, up to 22% too low (4)."}, "notes": ["The force constants are from frozen waves at 4 distinct wavevectors, on a superlattice that is at least 11 Å across.", "Its magnetic state has less symmetry than its space group, as has any distortion that comes with it, which can split modes, and where it makes two kinds of one named point, the softer is listed.", "The LO–TO splitting is from Born charges and ε∞ found by perturbation theory with PBEsol+U, on the crystal as relaxed in PBEsol+U, with a U of 3.5 eV on Fe, so the longitudinal modes and the highest frequency are less sure than the rest.", "The sums over the modes are given whether or not the crystal survives to each temperature, and leave out anharmonicity, thermal expansion and the spins' part.", "An instability between the calculated wavevectors could be missed, as could a weak one to a uniform strain.", "The Debye temperature is that of a Debye spectrum with the same mean frequency, and can lie far from the usual one, which rests on the sound waves.", "The dispersion's lines are in the reciprocal axes of the conventional cell, and run from Γ up to the wave that doubles the primitive cell. A point with * is interpolated, which is least sure for the lowest branches, and can make a real mode imaginary. At ζ = 0 the longitudinal modes have their shift for that direction. The moments make some equivalent directions unlike. Each line is only one of those, and its indices don't say which.", "The remaining notes are on the crystal's structure and ground state.", "In our tests on oxides, the gap in r²SCAN with a U missed measured ones by 0.5 eV on average, and was about as often too wide as too narrow.", "r²SCAN+U can choose the wrong magnetic order, or give one to a crystal that really has none."], "caution": "The crystal's structure or ground state is in some doubt; see the notes after the results.", "values": {"has_imaginary_modes": false, "highest_frequency_cm-1": 679, "optical_frequencies_at_gamma_cm-1": [52, 52, 52, 99, 99, 99, 108, 108, 108, 191, 192, 192, 247, 247, 247, 375, 375, 375, 394, 394, 394, 448, 448, 496, 496, 496, 674], "frequencies_at_zone_boundary_cm-1": {"X": [64, 64, 74, 76, 76, 97, 123, 123, 127, 134, 181, 181, 195, 196, 214, 259, 260, 273, 349, 349, 407, 407, 414, 445, 454, 488, 488, 496, 586, 655], "L": [71, 71, 81, 87, 87, 89, 118, 131, 131, 154, 154, 173, 173, 178, 223, 231, 279, 279, 361, 361, 394, 394, 404, 438, 460, 460, 507, 507, 649, 677]}, "dispersion_cm-1": {"(ζ, 0, 0)": {"ζ = 0": [0, 0, 0, 52, 52, 52, 99, 99, 99, 108, 108, 123, 191, 192, 247, 247, 247, 256, 375, 375, 375, 394, 394, 414, 448, 448, 496, 496, 642, 674], "ζ = 1/2*": [50, 50, 77, 87, 89, 89, 97, 115, 115, 125, 125, 150, 197, 198, 217, 255, 255, 260, 361, 361, 395, 402, 402, 431, 457, 462, 498, 498, 633, 669], "ζ = 1": [64, 64, 74, 76, 76, 97, 123, 123, 127, 134, 181, 181, 195, 196, 214, 259, 260, 273, 349, 349, 407, 407, 414, 445, 454, 488, 488, 496, 586, 655]}, "(ζ, ζ, 0)": {"ζ = 0": [0, 0, 0, 52, 52, 52, 99, 99, 99, 108, 108, 123, 191, 192, 247, 247, 247, 256, 375, 375, 375, 394, 394, 414, 448, 448, 496, 496, 642, 674], "ζ = 1/2*": [59, 69, 81, 87, 89, 99, 124, 125, 128, 138, 153, 164, 169, 205, 213, 247, 263, 279, 364, 370, 373, 393, 425, 431, 455, 467, 501, 502, 645, 663], "ζ = 1": [64, 64, 74, 76, 76, 97, 123, 123, 127, 134, 181, 181, 195, 196, 214, 259, 260, 273, 349, 349, 407, 407, 414, 445, 454, 488, 488, 496, 586, 655]}, "(ζ, ζ, ζ)": {"ζ = 0": [0, 0, 0, 52, 52, 52, 99, 99, 99, 108, 108, 123, 191, 192, 247, 247, 247, 256, 375, 375, 375, 394, 394, 414, 448, 448, 496, 496, 642, 674], "ζ = 1/4*": [51, 51, 78, 89, 93, 94, 94, 102, 102, 123, 123, 133, 188, 189, 240, 247, 262, 262, 368, 368, 389, 394, 394, 427, 454, 454, 501, 502, 643, 679], "ζ = 1/2": [71, 71, 81, 87, 87, 89, 118, 131, 131, 154, 154, 173, 173, 178, 223, 231, 279, 279, 361, 361, 394, 394, 404, 438, 460, 460, 507, 507, 649, 677]}}, "density_of_states": {"bin_width_cm-1": 40, "percent_of_modes": [0, 10, 14, 13, 9, 4, 10, 0, 3, 10, 7, 7, 7, 0, 0, 2, 5]}, "mean_frequency_cm-1": 275, "mean_frequency_by_element_cm-1": {"Ba": 91, "La": 155, "Fe": 333, "O": 347}, "debye_temperature_of_the_mean_frequency_K": 527, "widest_gap_cm-1": 79, "branch_groups": [{"branches": 18, "range_cm-1": [0, 280], "kinetic_energy_percent": {"O": 44, "Ba": 33, "La": 16}}, {"branches": 10, "range_cm-1": [349, 507], "kinetic_energy_percent": {"O": 81, "Fe": 18}}, {"branches": 2, "range_cm-1": [586, 679], "kinetic_energy_percent": {"O": 95}}], "zero_point_energy_meV_per_atom": 51.1, "vibrational_free_energy_meV_per_atom": {"50 K": 51, "100 K": 48, "200 K": 34, "298 K": 11, "600 K": -97, "1000 K": -298}, "vibrational_entropy_J_per_K_mol_atoms": {"50 K": 2.6, "100 K": 8.2, "200 K": 18.2, "298 K": 26.0, "600 K": 41.8, "1000 K": 54.1}, "isochoric_heat_capacity_J_per_K_mol_atoms": {"50 K": 5.3, "100 K": 11.1, "200 K": 17.8, "298 K": 20.9, "600 K": 23.8, "1000 K": 24.5}, "isochoric_specific_heat_at_298_K_J_per_g_K": 0.37, "mean_on_site_force_constant_N_per_m": {"Ba": 78, "La": 235, "Fe": 424, "O": 139}, "rms_displacement_along_one_axis_at_298_K_Å": {"Ba": 0.091, "La": 0.065, "Fe": 0.057, "O": 0.104}, "rms_displacement_along_one_axis_at_0_K_Å": {"Ba": 0.039, "La": 0.031, "Fe": 0.034, "O": 0.064}}, "structure": {"cell": {"a": 8.406}, "sites": [["Ba", "8c", 0.25, 0.25, 0.25], ["La", "4a", 0, 0, 0], ["Fe", "4b", 0.5, 0.5, 0.5], ["O", "24e", 0.2767, 0, 0]], "relaxed_in": "r²SCAN+U (U = 2.5 eV on Fe)", "starting_structure": "a calculated one from the Alexandria database"}, "ground_state": {"method": "r²SCAN+U", "program": "dft", "energy_above_hull_meV_per_atom": 39, "magnetic_order": "antiferromagnetic"}, "notes_on_the_results": {"notes": ["The optical frequencies at Γ are without the shift of the longitudinal modes, which takes none above the highest.", "The zone's boundary is listed only where a wave doubles the cell. The softest mode there has 57% of its kinetic energy on Ba and 32% on La, and moves the atoms mostly across the wavevector.", "The forces are those of its calculated antiferromagnetic order at 0 K.", "The remaining notes are on the crystal's structure and ground state.", "In rougher runs, whose k-points may differ, another magnetic order lies only 1.1 meV per Fe above the one that is given, and has a gap in r²SCAN+U that is about 0.5 eV narrower."]}, "run_times": {"this_property": ["r²SCAN+U single point, 35 runs (spin-polarised): from 12 s (20 atoms, 108 k-points) to 48 s (40 atoms, 54 k-points) on 16 vCPUs (AMD EPYC), summing to 19 min.", "PBEsol+U single point (20 atoms, 32 k-points, spin-polarised): 10 s on 4 vCPUs (AMD EPYC).", "PBEsol+U single point (20 atoms, 196 k-points, spin-polarised): 14 s on 16 vCPUs (AMD EPYC).", "PBEsol+U relaxation (20 atoms, 32 k-points, spin-polarised, 5 steps): 21 s on 4 vCPUs (AMD EPYC).", "PBEsol+U single point with band energies, 2 runs (20 atoms, 196 k-points, spin-polarised): 16 s (bands at 39 k-points) and 17 s (bands at 35 k-points) on 16 vCPUs (AMD EPYC).", "PBEsol+U DFPT permittivity and Born charges with their ground state (20 atoms, 64 k-points, 256-point k-mesh for the density and further k-points of its own for the field's response, spin-polarised): 86 s on 16 vCPUs (AMD EPYC).", "phonopy, phonon spectrum and thermal properties from given force constants (10 atoms): 5 s on 4 vCPUs (AMD EPYC).", "phonopy, phonon density of states from given force constants (10 atoms): 4 s on 4 vCPUs (AMD EPYC).", "phonopy, phonon dispersion from given force constants (10 atoms): 1 s on 4 vCPUs (AMD EPYC).", "Together these used 5.8 vCPU-hours."]}}